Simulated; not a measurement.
{"material": "AuPb₃ on 3C-SiC(110)", "family": "contacts to silicon carbide", "design": {"semiconductor": "3C-SiC", "face": "(110)", "contact": "AuPb3"}, "name": "AuPb₃ on 3C-SiC(110)", "semiconductor": "3C-SiC", "semiconductor_face": "(110)", "contact": "AuPb3", "contact_structure": "relaxed from COD 1510273", "contact_space_group": "I-42m", "spin": "none, so any magnetic order is left out", "terminating_element": null, "segregated_element": null, "method": "Periodic cells of alternating semiconductor and contact, each with two interfaces and its own orientation of the contact, which takes the strain. The learned potential PET-MAD chose each cell's endings and arrangement. Our DFT code then relaxed all but the semiconductor's middle in r²SCAN (PAW, 480 eV). A barrier joins r²SCAN's Fermi level to the bulk's HSE06 band edges through the electrostatic potential in that middle, with spin–orbit coupling in the valence edge. It and the interface energy are means of the cell's two interfaces. The interface energy is against the bulk semiconductor and the strained contact, whose strain energy is the learned potential's, at the chemical potentials given, which are in the middle of any range that is left free, and against the pure element for any added atoms. That with no reservoir has each cell at the potentials that favour it least, of those that the two crystals allow. A relaxation has settled once its forces are under 0.12 eV/Å and the next step promises under 0.03 eV, or once they are under 0.35 eV/Å and two steps have gained under 0.03 eV.", "check_against_measurements": {"summary": "This method failed its comparison with measurements on such contacts. Against 8 published barriers of cleanly laid or reacted contacts on bare 6H-SiC, it was 0.39 eV off (root mean square), and 0.18 eV too high on average. Seven more, on oxygen-covered 3C-SiC, were 0.71 eV too low. Over all 15, the difference between two contacts was 0.51 eV off, which is worse than the 0.41 eV of predicting none, and had the right sign in only 12 of 23 pairs that differ by 0.2 eV or more. Most compounds, and interface energies, are unchecked. The calculated gaps are 0.11 to 0.14 eV under the measured ones in Hara's thesis (Kyoto University). So these values are this method's, and aren't known to be a real contact's.", "properties": {}}, "notes": ["with one cell, the barrier is that of the arrangement found, and another search could give a different one", "every interface is clean and at 0 K; the search lets the outer 3 to 4 Å of each crystal mix, which for a reactive metal can take up most or all of the contact, as that may be only 11 Å thick", "the search is short and can miss the lowest arrangement, and the barriers have no image lowering or band bending", "the k-mesh is shifted to leave out the zone's centre, so states at a band's very edge aren't sampled; a negative barrier means that the Fermi level lies in the band, and its size is rough", "VASP supplied the band edges' small steps from the k-mesh to the true extrema, and the spin–orbit shift"], "electron_barrier_eV": 0.61, "hole_barrier_eV": 1.61, "hse06_band_gap_eV": 2.22, "interface_energy_J_per_m2": 2.26, "interface_energy_with_no_reservoir_J_per_m2": 2.37, "values_are": "means over the cells", "cells_without_a_result": 0, "barrier_standard_error_eV": 0.27, "barrier_standard_error_is": "from the 0.27 eV by which such a contact's cells usually scatter", "chemical_potentials_against_the_elements_eV": {"Si": -0.36, "C": -0.36, "Au": -0.13, "Pb": -0.04}, "cells": [{"contact_face": "(110)", "contact_strains_percent": [3.0, 1.5], "area_angstrom2": 53.6, "formula": "C51Au9Pb18Si52", "electron_barrier_eV": 0.61, "hole_barrier_eV": 1.61, "interface_energy_J_per_m2": 2.26, "rough_electron_barriers_at_the_semiconductors_upper_and_lower_faces_from_the_field_in_its_middle_eV": [0.5, 0.72], "k_mesh": [6, 4, 1], "largest_force_eV_per_angstrom": 0.078, "relaxation_settled": true, "thickest_mixed_layer_angstrom": 0.0, "contact_atoms": 27, "contact_atoms_over_3.6_angstrom_from_the_semiconductors": 16, "structure_from_the_learned_potential": {"lattice_angstrom": [[-6.157, 0.0, 0.0], [-3.079, -8.707, 0.0], [-2.193, -1.266, 34.147]], "species": ["Pb", "Pb", "Pb", "Pb", "Au", "Pb", "Pb", "Au", "Au", "C", "C", "C", "Si", "C", "Si", "Si", "Si", "Si", "Si", "Si", "Si", "C", "C", "C", "C", "C", "C", "C", "C", "Si", "Si", "Si", "Si", "Si", "C", "Si", "C", "Si", "C", "Si", "C", "Si", "C", "Si", "C", "Si", "C", "Si", "C", "Si", "C", "Si", "C", "Si", "C", "Si", "C", "Si", "C", "Si", "C", "Si", "C", "Si", "C", "Si", "C", "Si", "C", "Si", "C", "Si", "C", "Si", "C", "Si", "C", "Si", "C", "Si", "C", "Si", "C", "Si", "C", "Si", "C", "Si", "C", "Si", "C", "Si", "C", "Si", "C", "Si", "C", "Si", "C", "Si", "Si", "C", "Si", "C", "C", "Si", "C", "Si", "C", "C", "Si", "Si", "Au", "Au", "Pb", "Pb", "Pb", "Pb", "Pb", "Pb", "Au", "Au", "Pb", "Pb", "Pb", "Pb", "Pb", "Pb", "Au", "Au"], "cartesian_positions_angstrom": [[-2.318, -3.985, -14.62], [-5.22, -2.146, -15.008], [-3.636, -7.715, -14.8], [-6.674, -8.406, -13.446], [-5.958, -4.185, -12.983], [-1.204, -1.852, -11.912], [-3.99, -6.214, -11.928], [-4.195, -1.734, -11.562], [-7.07, -6.122, -11.512], [-4.624, -7.676, -10.015], [-7.71, -7.614, -10.013], [-4.625, -3.268, -10.004], [-3.082, -8.682, -9.983], [-1.559, -3.27, -9.98], [-6.189, -4.283, -10.006], [-6.202, -8.683, -9.987], [-3.096, -4.298, -9.968], [-4.622, -6.546, -8.503], [-1.542, -2.175, -8.474], [-4.616, -2.187, -8.473], [-7.697, -6.525, -8.482], [-6.148, -1.097, -8.474], [-6.149, -5.445, -8.49], [-3.083, -5.454, -8.479], [-3.081, -1.094, -8.466], [-4.619, -7.617, -6.938], [-7.697, -7.614, -6.934], [-1.539, -3.267, -6.93], [-4.617, -3.267, -6.926], [-3.078, -8.702, -6.931], [-6.154, -4.354, -6.934], [-6.158, -8.702, -6.928], [-3.08, -4.356, -6.93], [-7.696, -6.53, -5.389], [-6.157, -1.088, -5.392], [-4.618, -6.531, -5.392], [-3.079, -1.088, -5.39], [-4.618, -2.177, -5.389], [-6.158, -5.443, -5.392], [-1.539, -2.178, -5.39], [-3.078, -5.444, -5.389], [-6.157, -4.354, -3.848], [-7.696, -7.619, -3.848], [-3.079, -4.354, -3.848], [-4.618, -7.619, -3.848], [-3.079, 0.0, -3.848], [-4.618, -3.265, -3.848], [0.0, 0.0, -3.848], [-1.539, -3.265, -3.848], [-4.618, -2.177, -2.309], [-6.157, -5.442, -2.309], [-1.539, -2.177, -2.309], [-3.079, -5.442, -2.309], [-4.618, -6.531, -2.309], [-3.079, -1.088, -2.309], [-7.696, -6.531, -2.309], [-6.157, -1.088, -2.309], [-3.079, 0.0, -0.77], [-4.618, -3.265, -0.77], [0.0, 0.0, -0.77], [-1.539, -3.265, -0.77], [-3.079, -4.354, -0.77], [-4.618, -7.619, -0.77], [-6.157, -4.354, -0.77], [-7.696, -7.619, -0.77], [-4.618, -6.531, 0.77], [-3.079, -1.088, 0.77], [-7.696, -6.531, 0.77], [-6.157, -1.088, 0.77], [-1.539, -2.177, 0.77], [-3.079, -5.442, 0.77], [-4.618, -2.177, 0.77], [-6.157, -5.442, 0.77], [-3.079, -4.354, 2.309], [-4.618, -7.619, 2.309], [-6.157, -4.354, 2.309], [-7.696, -7.619, 2.309], [0.0, 0.0, 2.309], [-1.539, -3.265, 2.309], [-3.079, 0.0, 2.309], [-4.618, -3.265, 2.309], [-1.539, -2.177, 3.848], [-3.079, -5.442, 3.848], [-4.618, -2.177, 3.848], [-6.157, -5.442, 3.848], [-7.696, -6.531, 3.848], [-6.157, -1.088, 3.848], [-4.618, -6.531, 3.848], [-3.079, -1.088, 3.848], [-0.012, -0.013, 5.412], [-1.538, -3.284, 5.348], [-3.084, 0.019, 5.377], [-4.62, -3.269, 5.391], [-6.149, -4.356, 5.41], [-7.701, -7.613, 5.408], [-3.075, -4.36, 5.365], [-4.611, -7.604, 5.402], [-1.658, -2.235, 6.889], [-3.133, -1.075, 6.897], [-4.578, -6.516, 6.959], [-4.652, -2.188, 6.946], [-3.016, -5.423, 6.94], [-7.673, -6.529, 6.979], [-6.236, -1.17, 6.987], [-6.125, -5.418, 7.005], [-2.783, -4.004, 8.182], [-4.466, -3.266, 8.444], [-6.208, -8.656, 8.398], [-7.757, -7.664, 8.451], [-4.658, -7.651, 8.443], [-3.131, -8.703, 8.471], [-5.776, -4.52, 8.663], [-1.401, -3.86, 10.195], [-4.919, -6.325, 10.161], [-3.652, -1.864, 10.317], [-8.107, -6.66, 10.646], [-0.454, -1.154, 11.135], [-5.418, -4.527, 12.274], [-5.717, -7.891, 12.841], [-2.465, -3.61, 13.018], [-4.537, -1.479, 13.342], [-7.069, -5.651, 14.409], [-2.813, -7.844, 14.318], [-5.962, -2.992, 15.567], [-2.847, -4.903, 16.593], [-2.821, -1.446, 15.83], [-5.545, -6.897, 16.46], [-2.704, -8.618, 17.484], [-4.464, -2.585, 18.213], [-7.308, -6.423, 18.68]]}, "structure_relaxed_in_r2scan": {"lattice_angstrom": [[-6.157, 0.0, 0.0], [-3.079, -8.707, 0.0], [-2.011, -1.322, 33.964]], "species": ["Pb", "Pb", "Pb", "Pb", "Au", "Pb", "Pb", "Au", "Au", "C", "C", "C", "Si", "C", "Si", "Si", "Si", "Si", "Si", "Si", "Si", "C", "C", "C", "C", "C", "C", "C", "C", "Si", "Si", "Si", "Si", "Si", "C", "Si", "C", "Si", "C", "Si", "C", "Si", "C", "Si", "C", "Si", "C", "Si", "C", "Si", "C", "Si", "C", "Si", "C", "Si", "C", "Si", "C", "Si", "C", "Si", "C", "Si", "C", "Si", "C", "Si", "C", "Si", "C", "Si", "C", "Si", "C", "Si", "C", "Si", "C", "Si", "C", "Si", "C", "Si", "C", "Si", "C", "Si", "C", "Si", "C", "Si", "C", "Si", "C", "Si", "C", "Si", "C", "Si", "Si", "C", "Si", "C", "C", "Si", "C", "Si", "C", "C", "Si", "Si", "Au", "Au", "Pb", "Pb", "Pb", "Pb", "Pb", "Pb", "Au", "Au", "Pb", "Pb", "Pb", "Pb", "Pb", "Pb", "Au", "Au"], "cartesian_positions_angstrom": [[-2.26, -3.944, -14.383], [-5.133, -2.134, -14.981], [-3.788, -7.547, -14.851], [-6.749, -8.402, -13.404], [-5.759, -4.155, -12.86], [-1.122, -1.83, -11.908], [-3.934, -6.264, -11.898], [-4.136, -1.806, -11.579], [-7.063, -6.13, -11.53], [-4.632, -7.665, -10.014], [-7.715, -7.628, -10.018], [-4.617, -3.275, -9.985], [-3.096, -8.684, -9.979], [-1.535, -3.268, -10.002], [-6.173, -4.303, -10.012], [-6.205, -8.688, -9.994], [-3.082, -4.296, -9.985], [-4.625, -6.54, -8.497], [-1.541, -2.183, -8.48], [-4.616, -2.185, -8.47], [-7.7, -6.531, -8.483], [-6.151, -1.1, -8.468], [-6.153, -5.446, -8.484], [-3.081, -5.452, -8.48], [-3.076, -1.094, -8.467], [-4.618, -7.616, -6.936], [-7.696, -7.617, -6.933], [-1.541, -3.267, -6.93], [-4.618, -3.269, -6.923], [-3.078, -8.704, -6.931], [-6.156, -4.354, -6.935], [-6.155, -8.704, -6.93], [-3.08, -4.358, -6.932], [-7.697, -6.532, -5.391], [-6.158, -1.088, -5.39], [-4.618, -6.532, -5.393], [-3.079, -1.088, -5.389], [-4.619, -2.178, -5.389], [-6.158, -5.443, -5.391], [-1.54, -2.179, -5.391], [-3.079, -5.444, -5.389], [-6.157, -4.354, -3.848], [-7.696, -7.619, -3.848], [-3.079, -4.354, -3.848], [-4.618, -7.619, -3.848], [-3.079, 0.0, -3.848], [-4.618, -3.265, -3.848], [0.0, 0.0, -3.848], [-1.539, -3.265, -3.848], [-4.618, -2.177, -2.309], [-6.157, -5.442, -2.309], [-1.539, -2.177, -2.309], [-3.079, -5.442, -2.309], [-4.618, -6.531, -2.309], [-3.079, -1.088, -2.309], [-7.696, -6.531, -2.309], [-6.157, -1.088, -2.309], [-3.079, 0.0, -0.77], [-4.618, -3.265, -0.77], [0.0, 0.0, -0.77], [-1.539, -3.265, -0.77], [-3.079, -4.354, -0.77], [-4.618, -7.619, -0.77], [-6.157, -4.354, -0.77], [-7.696, -7.619, -0.77], [-4.618, -6.531, 0.77], [-3.079, -1.088, 0.77], [-7.696, -6.531, 0.77], [-6.157, -1.088, 0.77], [-1.539, -2.177, 0.77], [-3.079, -5.442, 0.77], [-4.618, -2.177, 0.77], [-6.157, -5.442, 0.77], [-3.079, -4.354, 2.309], [-4.618, -7.619, 2.309], [-6.157, -4.354, 2.309], [-7.696, -7.619, 2.309], [0.0, 0.0, 2.309], [-1.539, -3.265, 2.309], [-3.079, 0.0, 2.309], [-4.618, -3.265, 2.309], [-1.539, -2.177, 3.848], [-3.079, -5.442, 3.848], [-4.618, -2.177, 3.848], [-6.157, -5.442, 3.848], [-7.696, -6.531, 3.848], [-6.157, -1.088, 3.848], [-4.618, -6.531, 3.848], [-3.079, -1.088, 3.848], [-0.013, -0.014, 5.413], [-1.539, -3.284, 5.342], [-3.086, 0.021, 5.381], [-4.616, -3.271, 5.387], [-6.149, -4.356, 5.411], [-7.701, -7.611, 5.413], [-3.071, -4.365, 5.368], [-4.61, -7.603, 5.403], [-1.662, -2.236, 6.886], [-3.133, -1.071, 6.898], [-4.575, -6.519, 6.963], [-4.649, -2.19, 6.937], [-3.008, -5.423, 6.949], [-7.666, -6.538, 6.997], [-6.232, -1.174, 6.981], [-6.121, -5.418, 7.008], [-2.779, -4.016, 8.195], [-4.46, -3.265, 8.438], [-6.197, -8.664, 8.418], [-7.745, -7.676, 8.488], [-4.644, -7.655, 8.444], [-3.124, -8.709, 8.464], [-5.74, -4.561, 8.688], [-1.403, -3.874, 10.167], [-4.868, -6.336, 10.173], [-3.663, -1.922, 10.323], [-8.11, -6.697, 10.713], [-0.49, -1.107, 11.039], [-5.356, -4.456, 12.273], [-5.639, -7.871, 12.75], [-2.236, -3.271, 13.068], [-4.604, -1.432, 13.251], [-7.275, -5.7, 14.233], [-2.932, -7.93, 14.41], [-5.832, -2.894, 15.511], [-3.003, -4.798, 16.453], [-2.773, -1.331, 15.789], [-5.63, -6.826, 16.322], [-2.8, -8.695, 17.51], [-4.232, -2.592, 18.199], [-7.498, -6.359, 18.417]]}}], "notes_on_the_results": {"notes": ["the search could add or remove atoms at the chemical potentials given, as if from a reservoir, and the interface energy includes what that gained; had the two crystals been their only source, with pure elements left over, the same cells would give 2.37 J/m², or less if those elements reacted in turn"]}, "run_times": ["structure search with the learned potential PET-MAD (130 atoms): 732 s on 16 vCPUs (AMD EPYC).", "r²SCAN relaxation in our DFT code (130 atoms): 110 s on 16 vCPUs (Intel Xeon).", "r²SCAN single point in our DFT code (130 atoms): 437 s on 16 vCPUs (Intel Xeon)."]}